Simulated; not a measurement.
{"formula": "Be2C", "space_group": "Fm-3m", "property": "the elastic constants, and the bulk, shear and Young's moduli", "method": {"name": "small strains, starting from the crystal as relaxed in vdW-DF-cx", "program": "VASP 6.6.1", "run_in": "vdW-DF-cx", "as_run": ["VASP strained the relaxed crystal, in vdW-DF-cx."], "in_general": "The cell is strained slightly along each independent direction, its atoms are relaxed, and the elastic constants are read from the stresses, in the ground state's own method and magnetic order. The moduli are Hill's means for a dense polycrystal at 0 K. They say how a perfect crystal gives at first, and nothing of when it yields or breaks. Our DFT code, VASP or ABINIT gives the forces and stresses, and our own scripts fit the constants to them. Outside our DFT code they also relax the atoms, and they correct VASP's stress for its cutoff."}, "notes": ["VASP strained the relaxed crystal, in vdW-DF-cx."], "values": {"bulk_modulus_in_GPa": 197, "shear_modulus_in_GPa": 231, "Young's_modulus_in_GPa": 499}, "structure": {"cell": {"a": 4.333}, "sites": [["Be", "8c", 0.25, 0.25, 0.25], ["C", "4a", 0, 0, 0]], "relaxed_in": "vdW-DF-cx", "starting_structure": "a measured one from the Crystallography Open Database"}, "notes_on_the_results": {"notes": ["Elastic constants in GPa (atoms relaxed under strains of about 1%): C₁₁ = 567, C₁₂ = 12.7, C₄₄ = 204.", "A polycrystal, by Hill's mean: bulk modulus 197 GPa, shear modulus 231 GPa, Young's modulus 499 GPa, Poisson's ratio 0.08."]}, "run_times": {"this_calculation": ["The learned potential PET-OMat, finite-difference Hessian to precondition DFT's relaxation, 2 runs (3 atoms): 9 to 12 s each on 4 vCPUs (AMD EPYC).", "VASP, vdW-DF-cx relaxation in a fixed cell for the elastic constants, 2 runs (3 atoms, 10×10×10 k-mesh, 2 steps): 23 to 25 s each on 16 vCPUs.", "Together these used 14 vCPU-minutes."]}}